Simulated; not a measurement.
{"formula": "Cr3Zn2N", "space_group": "P4_132", "property": "relaxed structure and formation energy", "method": {"name": "r²SCAN", "program": "dft", "known_error": "On magnetic metals in our tests, it missed measured formation enthalpies by 0.08 eV per atom and volumes by 2% on average. Its competing phases and elements may have used any of our builds. Put on one zero, their energies agreed within 0.13 meV per atom in nine of ten, but about one magnetic run in fifty ended in another state."}, "notes": ["A learned potential took the relaxation's first steps, and DFT finished it. No distortion of lower symmetry was looked for, except any that an order of spins or orbitals brings, so the crystal may be unstable against one.", "The hull is built from a list of measured and predicted phases of these elements, in the same method. Most of those were relaxed by a learned potential and then loosely by DFT, which in a few left the potential's cell as it was.", "In our tests the cohesive energies of 22 transition metals missed by 0.4 eV per atom on average, and a compound carries its elements' errors in proportion.", "The states at the Fermi level are averaged over about 0.1 eV.", "Our list of phases has no other structure of this formula, so none was compared.", "r²SCAN can give a metal moments that are too large, or that the real one lacks, and can choose the wrong order.", "r²SCAN puts the magnetic metals Cr, Fe and Co too low in energy beside many of their compounds, so this crystal's energy above the hull may be too high."], "caution": "Some of these results are doubtful; see the notes after them.", "values": {"formation_energy_eV_per_atom": -0.27, "energy_above_hull_meV_per_atom": 75, "cohesive_energy_eV_per_atom": 3.3, "band_gap_eV": 0.0, "states_at_fermi_level_per_eV_per_atom": 0.28, "unenhanced_sommerfeld_coefficient_mJ_per_K2_per_mol_of_atoms": 0.67, "density_g_per_cm3": 6.92, "volume_Å3_per_atom": 12.04, "magnetic_order": "ferrimagnetic", "kind_of_order_is_decided_in_this_method": false, "net_moment_μB_per_formula_unit": 2.99, "dimensions_of_bonding": 3, "is_polar": false, "nearest_neighbours_Å": {"Cr–N": 2.06, "Zn–Zn": 2.44}, "neighbours": {"Cr": "2 N at 2.06 Å (159° apart), 6 Cr (2 at 2.66 and 4 at 2.83 Å) and 6 Zn (2 at 2.73, 2 at 2.75 and 2 at 2.84 Å)", "Zn": "3 Zn at 2.44 Å and 9 Cr (3 at 2.73, 3 at 2.75 and 3 at 2.84 Å)", "N": "6 Cr at 2.06 Å"}, "lowest_mixture_of_other_formulas": [{"formula": "CrZn2", "space_group": "P6_3/mmc", "share_of_atoms": 0.5, "formation_energy_eV_per_atom": -0.114, "structure_is_by_analogy": true}, {"formula": "CrN", "space_group": "Fm-3m", "share_of_atoms": 0.333, "formation_energy_eV_per_atom": -0.862, "structure_is_from": "the Materials Project"}, {"formula": "Cr", "share_of_atoms": 0.167}], "energy_above_that_mixture_meV_per_atom": 75}, "structure": {"cell": {"a": 6.611}, "sites": [["Cr", "12d", 0.125, 0.2108, 0.4608], ["Zn", "8c", 0.0724, 0.0724, 0.0724], ["N", "4a", 0.375, 0.375, 0.375]], "relaxed_in": "r²SCAN", "before_relaxation": {"source": "a guess, made by putting other elements into another crystal's structure, and relaxing or resizing it with learned potentials", "space_group": "P4_132", "cell": {"a": 6.541}, "sites": [["Cr", "12d", 0.125, 0.207, 0.457], ["Zn", "8c", 0.0701, 0.0701, 0.0701], ["N", "4a", 0.375, 0.375, 0.375]]}}, "notes_on_the_results": {"notes": ["The formation energy is relative to antiferromagnetic bcc Cr, hcp Zn and N₂ molecules.", "The relaxed crystal is itself among the listed phases, one built by analogy with a form of V₃Zn₂N.", "The magnetic order is undecided, since the lowest states are too close to rank with confidence.", "A non-collinear magnetic order, of which none was calculated, is likely to be lower.", "In its magnetic order, a distortion strains the crystal by up to 0.5% and shifts atoms by up to 0.07 Å, which is averaged out in the structure that is given. Before that averaging, 1/3 of Cr has 2 N at 2.08 Å and 2/3 has 2 N at 2.02 and 2.07 Å.", "It has no gap, as the valence and conduction bands overlap, by at least 0.57 eV."]}, "run_times": {"relaxation_and_ground_state": ["The learned potential PET-OMat, first guess at the structure, which DFT may not use (24 atoms): 7 s on 4 vCPUs (AMD EPYC).", "r²SCAN single point, 3 runs (24 atoms): from 22 s (256 k-points, light settings) to 33 s (32 k-points, spin-polarised) on 4 vCPUs (Intel Xeon), summing to 80 s.", "r²SCAN single point, 52 runs (spin-polarised): from 8 s (24 atoms, 256 k-points, light settings) to 8.5 min (48 atoms, 250 k-points) on 16 vCPUs, summing to 58 min.", "r²SCAN relaxation, 12 runs (spin-polarised): from 13 s (24 atoms, 128 k-points, 4 steps) to 8.8 min (48 atoms, 64 k-points, 9 steps) on 16 vCPUs, summing to 26 min.", "r²SCAN single point (24 atoms, 256 k-points, spin-polarised, light settings): 11 min on 16 vCPUs (Intel Xeon).", "r²SCAN single point with band energies, 4 runs (24 atoms, 500 k-points, spin-polarised): from 62 s (bands at 13 k-points) to 6.0 min (bands at 272 k-points) on 16 vCPUs (Intel Xeon), summing to 10 min.", "Together these used 28 vCPU-hours."]}}